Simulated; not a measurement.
{"material": "In₀.₁₂₅Al₀.₈₇₅N/AlN on AlN(0001)", "family": "junctions of wurtzite nitrides and oxides", "design": {"substrate": "AlN", "face": "0001", "first": "In0.125Al0.875N", "second": "AlN"}, "junction": "In₀.₁₂₅Al₀.₈₇₅N/AlN on AlN(0001)", "substrate": "AlN", "face": "0001", "method": "VASP. Each layer is strained to the substrate's lattice and relaxed in r²SCAN+rVV10. Its band edges are HSE06's, plus the shift that spin–orbit coupling gives the valence edge in r²SCAN. A superlattice of the two, relaxed in r²SCAN, lines them up. An alloy's conduction edge is the centre of its lowest unfolded valley.", "check_against_measurements": {"summary": "Against ten measured wurtzite junctions, all with GaN or ZnO as one side, changes in the barrier for holes were worse than predicting none. That comes from ScAlN on GaN, which missed a second-hand value (Jin et al., 2020, as quoted by Lonergan et al., 2026) by 0.79 eV. Our DFT code gives the same barrier within 0.01, and the cause is unchecked. Scandium was left out of these rules after that was seen. The other nine missed by 0.07 on average, where their measured barriers average only 0.11 and none is over 0.25, so they miss the bar too. Of four barriers for electrons, two came out at about half the measured value, and one at over twice it. Larger barriers are unchecked, and the gaps weren't scored.", "properties": {"barrier for electrons": {"bar": "missed, with only four measured junctions against the six needed, which were 0.18 eV off on barriers that average 0.33", "least_change_taken_as_resolved": "0.35 eV"}, "barrier for holes": {"bar": "missed, with an error in a change of 0.25 eV, or 0.09 without one junction with scandium, where predicting no change has 0.17 and the bar is half of that", "least_change_taken_as_resolved": "0.35 eV"}}, "failed": {"barrier for holes, counting one junction with scandium, which was then left out of the family": "an error in a change of 0.25 eV, against a bar of 0.09 and 0.17 for predicting no change"}}, "limits": "The atoms are at rest and the interfaces abrupt. Each layer is taken as coherent and uniform, whether or not it could be grown so. This method's gaps are mostly too small, by up to about 0.3 eV in cubic III–V compounds, 0.5 in cubic II–VI ones and 0.9 in ZnO, so it can close a narrow gap that is really open. On this polar face the layers' polarisation gives them fields. The barriers are the steps at the interfaces, without those. An alloy's small cell can split its top valence bands without any strain, which lifts its valence edge. The small cell also mixes the valleys, so the conduction edge can lie 0.3 eV above the cell's lowest level, and is then uncertain by about 0.1. The line-up is the mean over two cuts of the alloy's cell, of which the first is shown.", "definition": "A barrier is the step in energy that a carrier meets in passing from the first layer into the second, as the mean of the superlattice's two interfaces. For electrons it is the second layer's conduction edge less the first's, and for holes the first layer's valence edge less the second's.", "barriers_eV": {"HSE06": {"electrons": 0.869, "holes": 0.305}, "HSE06 with spin–orbit coupling": {"electrons": 0.869, "holes": 0.306}}, "alignment_as_calculated": "of type I, with both carriers in the first layer, though its smaller barrier is near enough to zero for the method's error to change the type", "fields_along_0001_in_the_superlattices_layers_MV_per_cm": [-2.5, 3.6], "first_layer": {"material": "In0.125Al0.875N", "cell": "one special quasirandom structure of 32 atoms", "unstrained_a_by_Vegards_law_A": 3.157, "mean_strain_in_plane_percent": -1.74, "strain_along_growth_axis_percent": 1.14, "mean_tensile_stress_in_plane_GPa": -8.2, "mean_bond_lengths_A": {"Al–N": 1.885, "In–N": 2.076}, "band_gap_eV": {"HSE06": 4.462, "HSE06 with spin–orbit coupling": 4.462}, "HSE06_valleys_above_conduction_edge_eV": {"Γ": [0.0], "U": [1.21, 1.26, 1.21], "K": [1.4], "M": [2.06, 2.16, 2.06]}, "r2SCAN_splitting_of_top_two_valence_bands_by_strain_and_the_cells_low_symmetry_eV": 0.077, "structure_before_relaxing": {"cell_A": [[6.204, 0.0, 0.0], [-3.102, 5.373, 0.0], [0.0, 0.0, 10.233]], "symbols": ["In", "N", "Al", "N", "Al", "N", "Al", "N", "Al", "N", "In", "N", "Al", "N", "Al", "N", "Al", "N", "Al", "N", "Al", "N", "Al", "N", "Al", "N", "Al", "N", "Al", "N", "Al", "N"], "positions_A": [[-0.0, 1.791, 1.279], [-0.0, 1.791, 3.198], [1.551, 0.895, 3.838], [1.551, 0.895, 0.64], [-0.0, 1.791, 6.396], [-0.0, 1.791, 8.315], [1.551, 0.895, 8.954], [1.551, 0.895, 5.756], [-1.551, 4.477, 1.279], [-1.551, 4.477, 3.198], [-0.0, 3.582, 3.838], [-0.0, 3.582, 0.64], [-1.551, 4.477, 6.396], [-1.551, 4.477, 8.315], [-0.0, 3.582, 8.954], [-0.0, 3.582, 5.756], [3.102, 1.791, 1.279], [3.102, 1.791, 3.198], [4.653, 0.895, 3.838], [4.653, 0.895, 0.64], [3.102, 1.791, 6.396], [3.102, 1.791, 8.315], [4.653, 0.895, 8.954], [4.653, 0.895, 5.756], [1.551, 4.477, 1.279], [1.551, 4.477, 3.198], [3.102, 3.582, 3.838], [3.102, 3.582, 0.64], [1.551, 4.477, 6.396], [1.551, 4.477, 8.315], [3.102, 3.582, 8.954], [3.102, 3.582, 5.756]]}, "structure_after_relaxing": {"cell_A": [[6.204, 0.0, 0.0], [-3.102, 5.373, 0.0], [0.0, 0.0, 10.241]], "symbols": ["In", "N", "Al", "N", "Al", "N", "Al", "N", "Al", "N", "In", "N", "Al", "N", "Al", "N", "Al", "N", "Al", "N", "Al", "N", "Al", "N", "Al", "N", "Al", "N", "Al", "N", "Al", "N"], "positions_A": [[-0.0, 1.782, 1.286], [-0.0, 1.664, 3.379], [1.564, 0.88, 3.88], [1.681, 0.839, 0.543], [0.0, 1.753, 6.446], [-0.0, 1.773, 8.353], [1.572, 0.89, 8.92], [1.561, 0.873, 5.794], [-1.556, 4.494, 1.21], [-1.668, 4.561, 3.104], [0.0, 3.639, 3.927], [0.0, 3.721, 0.556], [-1.578, 4.474, 6.457], [-1.576, 4.475, 8.335], [0.0, 3.596, 8.904], [0.0, 3.576, 6.029], [3.102, 1.781, 1.258], [3.102, 1.789, 3.208], [4.64, 0.88, 3.88], [4.523, 0.839, 0.543], [3.102, 1.793, 6.39], [3.102, 1.802, 8.282], [4.632, 0.89, 8.92], [4.643, 0.873, 5.794], [1.556, 4.494, 1.21], [1.668, 4.561, 3.104], [3.102, 3.6, 3.799], [3.102, 3.569, 0.624], [1.578, 4.474, 6.457], [1.576, 4.475, 8.335], [3.102, 3.57, 8.959], [3.102, 3.583, 5.736]]}}, "second_layer": {"material": "AlN", "cell": "four atoms", "unstrained_a_by_Vegards_law_A": 3.102, "mean_strain_in_plane_percent": 0.0, "strain_along_growth_axis_percent": 0.0, "mean_tensile_stress_in_plane_GPa": 0.0, "mean_bond_lengths_A": {"Al–N": 1.888}, "band_gap_eV": {"HSE06": 5.637, "HSE06 with spin–orbit coupling": 5.636}, "HSE06_valleys_above_conduction_edge_eV": {"Γ": [-0.0], "U": [0.67, 0.67, 0.67], "K": [0.71], "M": [1.55, 1.55, 1.55]}, "r2SCAN_splitting_of_top_two_valence_bands_eV": 0.223, "structure_before_relaxing": {"cell_A": [[3.102, 0.0, 0.0], [-1.551, 2.686, 0.0], [0.0, 0.0, 4.97]], "symbols": ["Al", "N", "Al", "N"], "positions_A": [[-0.0, 1.791, 1.242], [-0.0, 1.791, 3.106], [1.551, 0.895, 3.728], [1.551, 0.895, 0.621]]}, "structure_after_relaxing": {"cell_A": [[3.102, 0.0, 0.0], [-1.551, 2.686, 0.0], [0.0, 0.0, 4.97]], "symbols": ["Al", "N", "Al", "N"], "positions_A": [[0.0, 1.791, 1.226], [-0.0, 1.791, 3.123], [1.551, 0.895, 3.711], [1.551, 0.895, 0.638]]}}, "superlattice_before_relaxing": {"cell_A": [[6.204, 0.0, 0.0], [-3.102, 5.373, 0.0], [0.0, 0.0, 30.272]], "symbols": ["In", "N", "Al", "N", "Al", "N", "Al", "N", "Al", "N", "In", "N", "Al", "N", "Al", "N", "Al", "N", "Al", "N", "Al", "N", "Al", "N", "Al", "N", "Al", "N", "Al", "N", "Al", "N", "In", "N", "Al", "N", "Al", "N", "In", "N", "Al", "N", "Al", "N", "Al", "N", "Al", "N", "Al", "N", "Al", "N", "Al", "N", "Al", "N", "Al", "N", "Al", "N", "Al", "N", "Al", "N", "Al", "N", "Al", "N", "Al", "N", "Al", "N", "Al", "N", "Al", "N", "Al", "N", "Al", "N", "Al", "N", "Al", "N", "Al", "N", "Al", "N", "Al", "N", "Al", "N", "Al", "N", "Al", "N"], "positions_A": [[0.0, 1.782, 1.286], [0.0, 1.664, 3.379], [1.564, 0.88, 3.88], [1.681, 0.839, 0.543], [-0.0, 1.753, 6.446], [-0.0, 1.773, 8.353], [1.572, 0.89, 8.92], [1.561, 0.873, 5.794], [-1.556, 4.494, 1.21], [-1.668, 4.561, 3.104], [-0.0, 3.639, 3.927], [-0.0, 3.721, 0.556], [-1.578, 4.474, 6.457], [-1.576, 4.475, 8.335], [0.0, 3.596, 8.904], [0.0, 3.576, 6.029], [3.102, 1.781, 1.258], [3.102, 1.789, 3.208], [4.64, 0.88, 3.88], [4.523, 0.839, 0.543], [3.102, 1.793, 6.39], [3.102, 1.802, 8.282], [4.632, 0.89, 8.92], [4.643, 0.873, 5.794], [1.556, 4.494, 1.21], [1.668, 4.561, 3.104], [3.102, 3.6, 3.799], [3.102, 3.569, 0.624], [1.578, 4.474, 6.457], [1.576, 4.475, 8.335], [3.102, 3.57, 8.959], [3.102, 3.583, 5.736], [0.0, 1.782, 11.527], [0.0, 1.664, 13.62], [1.564, 0.88, 14.121], [1.681, 0.839, 10.785], [-1.556, 4.494, 11.451], [-1.668, 4.561, 13.345], [-0.0, 3.639, 14.168], [-0.0, 3.721, 10.798], [3.102, 1.781, 11.499], [3.102, 1.789, 13.449], [4.64, 0.88, 14.121], [4.523, 0.839, 10.785], [1.556, 4.494, 11.451], [1.668, 4.561, 13.345], [3.102, 3.6, 14.04], [3.102, 3.569, 10.865], [-0.0, 1.791, 16.588], [-0.0, 1.791, 18.485], [1.551, 0.895, 19.073], [1.551, 0.895, 16.0], [-0.0, 1.791, 21.558], [-0.0, 1.791, 23.455], [1.551, 0.895, 24.043], [1.551, 0.895, 20.97], [-0.0, 1.791, 26.528], [-0.0, 1.791, 28.425], [1.551, 0.895, 29.013], [1.551, 0.895, 25.94], [-1.551, 4.477, 16.588], [-1.551, 4.477, 18.485], [-0.0, 3.582, 19.073], [-0.0, 3.582, 16.0], [-1.551, 4.477, 21.558], [-1.551, 4.477, 23.455], [-0.0, 3.582, 24.043], [-0.0, 3.582, 20.97], [-1.551, 4.477, 26.528], [-1.551, 4.477, 28.425], [-0.0, 3.582, 29.013], [-0.0, 3.582, 25.94], [3.102, 1.791, 16.588], [3.102, 1.791, 18.485], [4.653, 0.895, 19.073], [4.653, 0.895, 16.0], [3.102, 1.791, 21.558], [3.102, 1.791, 23.455], [4.653, 0.895, 24.043], [4.653, 0.895, 20.97], [3.102, 1.791, 26.528], [3.102, 1.791, 28.425], [4.653, 0.895, 29.013], [4.653, 0.895, 25.94], [1.551, 4.477, 16.588], [1.551, 4.477, 18.485], [3.102, 3.582, 19.073], [3.102, 3.582, 16.0], [1.551, 4.477, 21.558], [1.551, 4.477, 23.455], [3.102, 3.582, 24.043], [3.102, 3.582, 20.97], [1.551, 4.477, 26.528], [1.551, 4.477, 28.425], [3.102, 3.582, 29.013], [3.102, 3.582, 25.94]]}, "superlattice_after_relaxing": {"cell_A": [[6.204, 0.0, 0.0], [-3.102, 5.373, 0.0], [0.0, 0.0, 30.272]], "symbols": ["In", "N", "Al", "N", "Al", "N", "Al", "N", "Al", "N", "In", "N", "Al", "N", "Al", "N", "Al", "N", "Al", "N", "Al", "N", "Al", "N", "Al", "N", "Al", "N", "Al", "N", "Al", "N", "In", "N", "Al", "N", "Al", "N", "In", "N", "Al", "N", "Al", "N", "Al", "N", "Al", "N", "Al", "N", "Al", "N", "Al", "N", "Al", "N", "Al", "N", "Al", "N", "Al", "N", "Al", "N", "Al", "N", "Al", "N", "Al", "N", "Al", "N", "Al", "N", "Al", "N", "Al", "N", "Al", "N", "Al", "N", "Al", "N", "Al", "N", "Al", "N", "Al", "N", "Al", "N", "Al", "N", "Al", "N"], "positions_A": [[-0.0, 1.781, 1.309], [-0.0, 1.669, 3.402], [1.565, 0.886, 3.891], [1.68, 0.84, 0.575], [-0.0, 1.756, 6.441], [0.0, 1.775, 8.348], [1.573, 0.893, 8.903], [1.562, 0.876, 5.802], [-1.56, 4.499, 1.238], [-1.672, 4.567, 3.129], [-0.0, 3.646, 3.933], [-0.0, 3.727, 0.611], [-1.578, 4.477, 6.455], [-1.576, 4.478, 8.33], [0.0, 3.598, 8.886], [-0.0, 3.579, 6.036], [3.102, 1.787, 1.272], [3.102, 1.794, 3.226], [4.639, 0.886, 3.891], [4.524, 0.84, 0.575], [3.102, 1.796, 6.388], [3.102, 1.805, 8.277], [4.631, 0.893, 8.903], [4.642, 0.876, 5.802], [1.56, 4.499, 1.238], [1.672, 4.567, 3.129], [3.102, 3.603, 3.814], [3.102, 3.577, 0.649], [1.578, 4.477, 6.455], [1.576, 4.478, 8.33], [3.102, 3.573, 8.942], [3.102, 3.586, 5.746], [0.0, 1.783, 11.494], [0.0, 1.667, 13.589], [1.566, 0.883, 14.077], [1.682, 0.841, 10.766], [-1.557, 4.496, 11.42], [-1.673, 4.565, 13.313], [0.0, 3.646, 14.114], [0.0, 3.724, 10.781], [3.102, 1.785, 11.469], [3.102, 1.792, 13.416], [4.638, 0.883, 14.077], [4.522, 0.841, 10.766], [1.557, 4.496, 11.42], [1.673, 4.565, 13.313], [3.102, 3.601, 14.003], [3.102, 3.571, 10.845], [-0.0, 1.751, 16.609], [-0.0, 1.765, 18.5], [1.552, 0.891, 19.096], [1.565, 0.872, 15.984], [0.0, 1.79, 21.563], [0.0, 1.79, 23.45], [1.548, 0.894, 24.045], [1.554, 0.894, 20.98], [0.0, 1.794, 26.535], [0.0, 1.798, 28.436], [1.572, 0.894, 28.983], [1.547, 0.897, 25.933], [-1.574, 4.475, 16.64], [-1.569, 4.476, 18.519], [-0.0, 3.571, 19.063], [-0.0, 3.577, 16.216], [-1.546, 4.473, 21.563], [-1.548, 4.476, 23.45], [0.0, 3.579, 24.045], [0.0, 3.576, 20.962], [-1.555, 4.475, 26.516], [-1.558, 4.476, 28.4], [0.0, 3.606, 29.002], [0.0, 3.581, 25.932], [3.102, 1.787, 16.581], [3.102, 1.789, 18.48], [4.652, 0.891, 19.096], [4.639, 0.872, 15.984], [3.102, 1.785, 21.578], [3.102, 1.787, 23.461], [4.656, 0.894, 24.045], [4.65, 0.894, 20.98], [3.102, 1.798, 26.505], [3.102, 1.805, 28.383], [4.632, 0.894, 28.983], [4.657, 0.897, 25.933], [1.574, 4.475, 16.64], [1.569, 4.476, 18.519], [3.102, 3.571, 19.111], [3.102, 3.581, 15.941], [1.546, 4.473, 21.563], [1.548, 4.476, 23.45], [3.102, 3.583, 24.034], [3.102, 3.573, 20.99], [1.555, 4.475, 26.516], [1.558, 4.476, 28.4], [3.102, 3.58, 29.008], [3.102, 3.585, 25.916]]}, "run_times": ["r²SCAN+rVV10 relaxation of a strained layer in VASP, 2 runs (4 to 32 atoms): 98 to 1,829 s each on 16 vCPUs (AMD EPYC, Intel Xeon).", "r²SCAN and HSE06 levels of a strained layer in VASP, 2 runs (4 to 32 atoms): 66 to 829 s each on 16 vCPUs (AMD EPYC).", "r²SCAN levels of a strained layer, without and with spin–orbit coupling, in VASP, 2 runs (4 to 32 atoms): 37 to 516 s each on 16 vCPUs (AMD EPYC, Intel Xeon).", "r²SCAN relaxation of the superlattice in VASP, 2 runs (96 atoms): 582 to 1,641 s each on 60 vCPUs (Intel Xeon)."]}